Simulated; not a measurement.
{"material": "amorphous SiO₂/largely crystalline HfO₂ with an oxide layer of Cs, at 3.6×10¹⁴ cations/cm²", "family": "thinner and thicker dipole layers between amorphous silica and largely crystalline hafnia", "design": {"dopant": "Cs", "codopant": null, "share": 50, "cations": 4}, "added_cations_1e14_per_cm2": {"Cs": 3.63}, "method": "Learned potentials made this structure. NEP89 quenched the two films, and PET-MAD relaxed them, and then, with every mass set to 25 u, melted the middle of the stack at 5000 K, held it at 3200 K for 4.5 ps, cooled it to 1400 K in 9 ps and then to 100 K, and relaxed it. r²SCAN at 500 eV (PAW, Γ point, dipole correction) then relaxed it for up to 12 steps, towards 0.12 eV/Å. Atoms tagged 0 stayed where the potentials put them, and those tagged 2 moved as one body. The undoped stacks' and crystalline oxides' values were calculated beforehand in the DFT code, with the same PAW files. A threshold shift is the vacuum step of a blank, which is the same stack with a layer of HfO₂, less this stack's. The blank's layer has as many cations as this one. What HSE06 adds to the blank is taken from a blank with eight. No cell was tested for whether bonds still join the silica to the hafnia.", "check_against_measurements": "At this dose the method failed its check. With La, Al and Y, mean shifts from the blank were 0.165 V off, where predicting no shift gives 0.166, though the three came out in the measured order. From the stack with no layer, which wasn't the check's zero, they were 0.05 V off. The measured values were interpolated or scaled from other doses, and the other elements and quantities are unchecked at this one. No measured shift was compared for Cs.", "limits": "There is no silicon channel, gate metal or fixed charge, and the layer was put at the interface by hand. The potentials have no explicit long-range electrostatics. PET-MAD's energies favour large dipoles more than r²SCAN's do, so it probably exaggerates differences between layers. The slab's free faces can set its gap. The melt's height is fixed by an assumed volume for each oxide, which the added thickness mostly repeats.", "note": "This is one small glass. Its step scatters from glass to glass by 0.6 to 1.2 V, depending on the layer, so only the mean of many is a prediction. A state's shares are as the DFT code divides it among the atoms, and another division would give other shares.", "zero_of_the_shifts": "The blank only adds HfO₂ to HfO₂, which should shift nothing, yet its vacuum step lies 0.21 ± 0.05 V from that of the stack with no layer, for an unknown cause. So the zero of these shifts is unsure by about that much, and those from the blank were mostly more negative than the measured ones.", "threshold_shift_of_all_cells_V": {"mean": -1.535, "standard_error": 0.116, "cells": 126, "mean_from_the_stack_with_no_layer": -1.317}, "r2SCAN": {"vacuum_step_hafnia_less_silica_eV": 1.234, "slab_gap_eV": 2.966, "highest_filled_state_shares": {"O": 0.95, "Si": 0.0, "Hf": 0.05, "Cs": 0.0}, "lowest_empty_state_shares": {"O": 0.72, "Si": 0.22, "Hf": 0.01, "Cs": 0.05}, "threshold_shift_V": -2.193, "largest_force_left_eV_per_angstrom": 0.082, "dopants": {"Cs": {"effective_coordination_number": 5.27, "oxygen_bond_angstrom": 3.068, "share_of_its_oxygens_on_Si": 0.38, "share_of_its_oxygens_on_Hf": 0.67}}, "Si_O_Si_bridges": 47, "oxygens_on_one_Si": 2, "O_O_bonds": 0}, "structure_from_the_learned_potentials": {"cell_angstrom": [10.5, 10.5, 28.0], "elements": "O O O Si O O Si Si O O O O O O Si O O Si Si O O O Si O O Si Si Si Si O O O Si Si O O O O O O O O O Si O Si O O O O O O Si Si Si O Si O Si O Si O O Si O Si Si O O O O O O O Hf O O O Hf O O O Hf O O O O Hf Hf Hf O Hf Hf Hf O Hf Hf O Hf O Hf Hf O O O Hf Hf O O O O O Hf O O O Hf O O O Hf Hf O Hf O Hf Hf O O O O O O O O O Hf O O O O O O O Cs O Cs Cs Cs O", "tags": "001010111011001110000110000011110101011110001100110011000111111100001100212122211211121222112121112111212212211112122212222121111112221122221212111111", "positions_angstrom": [[1.993, 1.491, 8.606], [4.124, 2.274, 7.21], [1.965, 9.331, 11.99], [9.264, 4.665, 5.685], [8.624, 8.76, 9.641], [5.684, 2.677, 5.178], [4.76, 9.989, 9.259], [3.74, 4.044, 10.903], [8.282, 0.75, 10.148], [8.797, 4.752, 7.24], [7.426, 8.36, 11.94], [0.943, 5.754, 9.454], [2.145, 7.383, 7.67], [10.11, 0.345, 8.362], [6.442, 5.36, 10.294], [9.973, 8.955, 12.101], [3.485, 3.631, 9.389], [0.971, 0.713, 7.599], [4.201, 2.12, 5.604], [4.209, 0.537, 5.242], [8.827, 8.846, 5.695], [3.976, 2.707, 11.793], [8.721, 10.241, 8.938], [0.707, 1.694, 6.316], [6.186, 9.282, 5.674], [2.077, 8.446, 6.437], [9.853, 7.606, 6.005], [4.667, 9.713, 6.062], [4.789, 1.356, 11.388], [4.15, 7.964, 12.669], [7.663, 4.912, 11.292], [6.593, 4.559, 8.894], [0.854, 7.152, 8.634], [8.91, 3.9, 11.012], [7.365, 2.613, 7.309], [5.026, 5.021, 10.987], [4.688, 10.034, 7.651], [3.708, 9.096, 10.11], [0.968, 6.835, 11.921], [0.794, 8.307, 9.798], [4.211, 0.118, 12.236], [10.065, 7.369, 7.631], [2.804, 2.816, 5.031], [7.881, 3.848, 8.227], [4.653, 1.034, 9.803], [7.884, 1.281, 11.612], [1.689, 9.894, 7.042], [1.978, 3.761, 7.308], [10.304, 4.543, 11.482], [6.622, 6.907, 9.931], [3.549, 8.567, 5.762], [7.71, 10.076, 7.698], [3.603, 9.115, 11.784], [1.046, 5.474, 11.048], [2.926, 2.761, 8.177], [8.186, 3.61, 5.012], [1.425, 3.113, 5.922], [6.183, 9.468, 9.837], [8.55, 9.123, 12.812], [8.219, 0.249, 12.829], [7.206, 8.342, 10.33], [8.737, 2.609, 11.964], [6.335, 1.68, 11.728], [0.804, 8.386, 11.417], [9.304, 6.249, 5.268], [7.235, 2.443, 5.686], [7.643, 9.903, 6.088], [7.726, 0.898, 5.396], [8.87, 3.451, 9.462], [2.424, 4.764, 11.503], [0.268, 4.088, 5.352], [0.856, 7.983, 5.453], [8.309, 4.826, 22.935], [9.451, 8.375, 19.345], [1.765, 3.073, 22.559], [9.358, 3.278, 17.391], [8.307, 1.327, 22.931], [0.294, 10.075, 21.174], [9.68, 8.324, 21.461], [1.705, 1.352, 18.968], [1.075, 10.082, 17.245], [0.292, 3.076, 21.172], [8.38, 0.034, 15.494], [9.867, 1.26, 15.623], [6.857, 4.776, 19.258], [3.017, 10.081, 20.976], [4.067, 8.351, 19.305], [1.766, 10.074, 22.562], [1.766, 6.573, 22.555], [7.017, 6.574, 22.563], [6.599, 0.629, 15.978], [2.782, 3.091, 18.84], [4.432, 8.326, 21.458], [2.849, 10.063, 18.783], [3.06, 8.326, 22.928], [7.939, 9.89, 18.966], [7.881, 6.527, 18.737], [6.883, 8.298, 18.791], [7.013, 3.074, 22.56], [8.902, 9.642, 17.158], [7.978, 3.06, 18.837], [0.202, 4.909, 17.828], [0.617, 1.325, 22.988], [4.11, 3.076, 17.272], [3.06, 4.824, 22.926], [9.68, 1.324, 21.46], [0.171, 1.516, 17.564], [5.869, 8.328, 22.988], [5.542, 3.073, 21.17], [4.222, 1.374, 19.32], [9.429, 1.309, 19.188], [3.985, 10.447, 17.156], [5.348, 1.417, 17.509], [3.018, 6.576, 20.972], [4.029, 6.168, 17.192], [5.544, 6.576, 21.173], [4.427, 1.324, 21.46], [0.619, 4.827, 22.985], [8.516, 8.814, 14.371], [8.268, 10.075, 20.977], [7.015, 10.074, 22.56], [9.678, 4.825, 21.46], [8.31, 8.324, 22.933], [5.422, 4.784, 17.755], [0.619, 8.322, 22.986], [2.918, 6.651, 18.786], [0.175, 8.274, 17.73], [9.4, 4.838, 19.363], [1.634, 8.347, 19.057], [9.415, 6.555, 17.382], [6.797, 6.059, 17.076], [8.266, 6.574, 20.977], [0.294, 6.574, 21.166], [5.868, 4.824, 22.985], [6.612, 3.138, 17.277], [1.679, 4.874, 19.149], [4.431, 4.824, 21.456], [5.866, 1.324, 22.986], [3.013, 3.07, 20.973], [3.059, 1.326, 22.936], [4.172, 4.8, 19.371], [8.264, 3.078, 20.976], [1.362, 6.619, 17.226], [5.546, 10.076, 21.167], [2.774, 6.016, 14.49], [1.338, 3.192, 17.231], [8.063, 4.24, 14.923], [2.387, 0.786, 14.693], [5.496, 8.259, 15.764], [6.892, 1.129, 18.822]]}, "structure_after_r2SCAN": {"cell_angstrom": [10.5, 10.5, 28.0], "elements": "O O O Si O O Si Si O O O O O O Si O O Si Si O O O Si O O Si Si Si Si O O O Si Si O O O O O O O O O Si O Si O O O O O O Si Si Si O Si O Si O Si O O Si O Si Si O O O O O O O Hf O O O Hf O O O Hf O O O O Hf Hf Hf O Hf Hf Hf O Hf Hf O Hf O Hf Hf O O O Hf Hf O O O O O Hf O O O Hf O O O Hf Hf O Hf O Hf Hf O O O O O O O O O Hf O O O O O O O Cs O Cs Cs Cs O", "tags": "001010111011001110000110000011110101011110001100110011000111111100001100212122211211121222112121112111212212211112122212222121111112221122221212111111", "positions_angstrom": [[1.993, 1.491, 8.606], [4.124, 2.274, 7.21], [2.0, 9.299, 11.973], [9.264, 4.665, 5.685], [8.61, 8.745, 9.616], [5.684, 2.677, 5.178], [4.767, 9.999, 9.257], [3.751, 4.027, 10.9], [8.276, 0.75, 10.136], [8.797, 4.752, 7.24], [7.454, 8.338, 11.932], [0.941, 5.748, 9.435], [2.145, 7.383, 7.67], [10.11, 0.345, 8.362], [6.45, 5.364, 10.289], [9.985, 8.996, 12.017], [3.498, 3.631, 9.375], [0.971, 0.713, 7.599], [4.201, 2.12, 5.604], [4.209, 0.537, 5.242], [8.827, 8.846, 5.695], [3.965, 2.682, 11.778], [8.719, 10.236, 8.947], [0.707, 1.694, 6.316], [6.186, 9.282, 5.674], [2.077, 8.446, 6.437], [9.853, 7.606, 6.005], [4.667, 9.713, 6.062], [4.797, 1.338, 11.382], [4.202, 7.873, 12.511], [7.691, 4.927, 11.258], [6.6, 4.575, 8.875], [0.854, 7.152, 8.634], [8.919, 3.89, 11.003], [7.365, 2.613, 7.309], [5.049, 4.983, 10.983], [4.688, 10.034, 7.651], [3.684, 9.11, 10.052], [0.947, 6.83, 11.893], [0.807, 8.31, 9.776], [4.25, 0.071, 12.2], [10.065, 7.369, 7.631], [2.804, 2.816, 5.031], [7.881, 3.848, 8.227], [4.664, 1.044, 9.787], [7.885, 1.273, 11.61], [1.689, 9.894, 7.042], [1.978, 3.761, 7.308], [10.322, 4.52, 11.45], [6.601, 6.911, 9.918], [3.549, 8.567, 5.762], [7.71, 10.076, 7.698], [3.626, 9.078, 11.733], [1.052, 5.47, 11.036], [2.926, 2.761, 8.177], [8.186, 3.61, 5.012], [1.425, 3.113, 5.922], [6.178, 9.47, 9.848], [8.587, 9.109, 12.794], [8.224, 0.23, 12.796], [7.199, 8.336, 10.336], [8.742, 2.6, 11.948], [6.337, 1.686, 11.71], [0.82, 8.385, 11.4], [9.304, 6.249, 5.268], [7.235, 2.443, 5.686], [7.643, 9.903, 6.088], [7.726, 0.898, 5.396], [8.872, 3.441, 9.447], [2.435, 4.762, 11.47], [0.268, 4.088, 5.352], [0.856, 7.983, 5.453], [8.392, 4.866, 22.813], [9.522, 8.402, 19.22], [1.848, 3.113, 22.437], [9.456, 3.312, 17.289], [8.39, 1.366, 22.809], [0.376, 10.114, 21.052], [9.763, 8.363, 21.338], [1.781, 1.402, 18.849], [1.185, 10.12, 17.121], [0.374, 3.115, 21.05], [8.485, 0.074, 15.405], [9.964, 1.301, 15.491], [6.941, 4.828, 19.147], [3.099, 10.121, 20.854], [4.15, 8.397, 19.151], [1.848, 10.114, 22.439], [1.849, 6.612, 22.433], [7.099, 6.613, 22.441], [6.711, 0.686, 15.857], [2.874, 3.136, 18.718], [4.515, 8.366, 21.335], [2.935, 10.101, 18.663], [3.143, 8.366, 22.805], [8.017, 9.929, 18.864], [7.986, 6.576, 18.623], [6.971, 8.34, 18.641], [7.095, 3.113, 22.438], [9.013, 9.719, 17.065], [8.068, 3.102, 18.734], [0.297, 4.948, 17.727], [0.7, 1.364, 22.865], [4.203, 3.119, 17.132], [3.143, 4.863, 22.804], [9.762, 1.364, 21.338], [0.259, 1.554, 17.468], [5.951, 8.367, 22.866], [5.624, 3.112, 21.047], [4.304, 1.422, 19.184], [9.505, 1.345, 19.069], [4.069, 10.509, 17.021], [5.441, 1.468, 17.4], [3.101, 6.615, 20.849], [4.128, 6.203, 17.073], [5.627, 6.615, 21.051], [4.51, 1.363, 21.338], [0.702, 4.866, 22.863], [8.631, 8.789, 14.337], [8.35, 10.114, 20.854], [7.098, 10.114, 22.438], [9.76, 4.864, 21.338], [8.393, 8.364, 22.811], [5.525, 4.825, 17.649], [0.702, 8.361, 22.864], [3.009, 6.696, 18.676], [0.272, 8.32, 17.627], [9.478, 4.886, 19.232], [1.711, 8.386, 18.954], [9.515, 6.598, 17.251], [6.91, 6.081, 16.946], [8.349, 6.614, 20.855], [0.377, 6.613, 21.044], [5.95, 4.864, 22.862], [6.714, 3.184, 17.161], [1.761, 4.911, 19.034], [4.514, 4.864, 21.333], [5.949, 1.363, 22.864], [3.096, 3.109, 20.85], [3.141, 1.365, 22.813], [4.249, 4.835, 19.242], [8.346, 3.117, 20.854], [1.467, 6.667, 17.109], [5.629, 10.115, 21.045], [2.812, 6.064, 14.554], [1.436, 3.232, 17.1], [8.202, 4.37, 14.916], [2.473, 0.959, 14.714], [5.599, 8.306, 15.765], [6.974, 1.168, 18.707]]}, "run_times": ["melt and quench of 2 cells with the learned potential PET-MAD, 64 runs (150 atoms): 2,106 to 4,467 s each on 4 vCPUs (AMD EPYC, Intel Xeon).", "r²SCAN relaxation, 127 runs (150 atoms): 109 to 1,030 s each on 16 vCPUs (AMD EPYC, Intel Xeon).", "HSE06 single point, 4 runs (150 atoms): 405 to 669 s each on 16 vCPUs (AMD EPYC, Intel Xeon)."]}